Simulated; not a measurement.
{"series": "Adatoms at an A step (with a square microfacet) of Re(0001)", "what_changes": "the adatom", "about": "These values are gathered from the members' own records, and the series may have further members that aren't given here. A pair of members is compared in the methods that have both. The methods disagree on it if two put it in opposite orders, each by more than any stated margin, and it's otherwise too close to tell if one is within that margin. Signs are counted likewise. A percentage is null where the mean size is within the margin. Agreement between methods doesn't show that they're right.", "quantities": [{"quantity": "barrier for hopping along the step's foot, in eV", "methods_and_checks": ["Plane-wave PAW in the DFT code. Sites and paths were searched on a learned potential that was corrected to each member's first method, and were converged in every semilocal one, while any hybrid's values are single points. The steps lie only four to six rows apart, and wider terraces weren't tried. That, the slab's thinness and its k-mesh can each move a small value by a large part of itself. A barrier for hopping is the highest saddle on the lowest route that was found from the adatom's lowest site to a copy of it, less that site's energy. Against 5 measured barriers along steps, r²SCAN+rVV10's median error is 35% (0.27 eV), and against 10 measured Ehrlich–Schwoebel barriers it is 0.15 eV (120% of their mean size), with 0.68 eV the worst. PBEsol's are 39% and 136%, and RPBE's 30% and 98%. Always guessing the median measured value would err by 18% and 0.05 eV (44%), so both miss our marks. It was noticed afterwards that one measured descent probably counts from a trap at the step's brink. Counted so, r²SCAN+rVV10's median error falls to 0.10 eV (85%), which still misses. Real steps have kinks, at which descent can be easier."], "members": [{"member": "Mg", "r²SCAN+rVV10": 0.274, "PBEsol": 0.264, "RPBE": 0.257}, {"member": "Al", "r²SCAN+rVV10": 0.62, "PBEsol": 0.604, "RPBE": 0.584}, {"member": "Ti", "r²SCAN+rVV10": 0.325, "PBEsol": 0.367, "RPBE": 0.336}, {"member": "Cr", "note": "Its own record lists a doubt.", "r²SCAN+rVV10": 0.465, "PBEsol": 0.765, "RPBE": 0.506}, {"member": "Mn", "note": "Its own record lists a doubt.", "r²SCAN+rVV10": 0.419, "PBEsol": 0.591, "RPBE": 0.457}, {"member": "Fe", "r²SCAN+rVV10": 0.637, "PBEsol": 0.843, "RPBE": 0.696}, {"member": "Co", "note": "Its own record lists a doubt.", "r²SCAN+rVV10": 0.785, "PBEsol": 1.049, "RPBE": 0.905}, {"member": "Ni", "r²SCAN+rVV10": 0.967, "PBEsol": 0.976, "RPBE": 0.871}, {"member": "Cu", "r²SCAN+rVV10": 0.65, "PBEsol": 0.653, "RPBE": 0.539}, {"member": "Zn", "r²SCAN+rVV10": 0.528, "PBEsol": 0.512, "RPBE": 0.414}, {"member": "Zr", "r²SCAN+rVV10": 0.146, "PBEsol": 0.175, "RPBE": 0.17}, {"member": "Nb", "r²SCAN+rVV10": 0.469, "PBEsol": 0.519, "RPBE": 0.488}, {"member": "Mo", "r²SCAN+rVV10": 0.73, "PBEsol": 0.781, "RPBE": 0.747}, {"member": "Ru", "r²SCAN+rVV10": 1.181, "PBEsol": 1.212, "RPBE": 1.147}, {"member": "Rh", "r²SCAN+rVV10": 1.148, "PBEsol": 1.163, "RPBE": 1.063}, {"member": "Pd", "r²SCAN+rVV10": 0.8, "PBEsol": 0.829, "RPBE": 0.709}, {"member": "Ag", "r²SCAN+rVV10": 0.354, "PBEsol": 0.391, "RPBE": 0.276}, {"member": "In", "r²SCAN+rVV10": 0.336, "PBEsol": 0.337, "RPBE": 0.265}, {"member": "Sn", "r²SCAN+rVV10": 0.613, "PBEsol": 0.58, "RPBE": 0.538}, {"member": "Sb", "r²SCAN+rVV10": 0.902, "PBEsol": 0.851, "RPBE": 0.822}, {"member": "Hf", "r²SCAN+rVV10": 0.203, "PBEsol": 0.24, "RPBE": 0.227}, {"member": "Ta", "r²SCAN+rVV10": 0.587, "PBEsol": 0.629, "RPBE": 0.593}, {"member": "W", "r²SCAN+rVV10": 0.846, "PBEsol": 0.889, "RPBE": 0.841}, {"member": "Re", "r²SCAN+rVV10": 1.078, "PBEsol": 1.128, "RPBE": 1.069}, {"member": "Ir", "r²SCAN+rVV10": 1.383, "PBEsol": 1.402, "RPBE": 1.316}, {"member": "Au", "r²SCAN+rVV10": 0.539, "PBEsol": 0.572, "RPBE": 0.43}, {"member": "Bi", "r²SCAN+rVV10": 0.768, "PBEsol": 0.717, "RPBE": 0.688}], "agreement": {"margin": 0.02, "all methods": {"on_each_member's_sign": {"agree": 27, "disagree": 0}, "on_each_pair's_order": {"agree": 307, "disagree": 25, "too_close_to_tell": 19}}, "PBEsol against r²SCAN+rVV10": {"on_each_member's_sign": {"agree": 27, "disagree": 0}, "on_each_pair's_order": {"agree": 316, "disagree": 18, "too_close_to_tell": 17}, "mean_difference": 0.0476, "mean_absolute_difference_as_percent_of_the_mean_size": 9.2, "mean_absolute_difference_in_changes_between_members_as_percent_of_their_mean_size": 23.5}, "RPBE against r²SCAN+rVV10": {"on_each_member's_sign": {"agree": 27, "disagree": 0}, "on_each_pair's_order": {"agree": 319, "disagree": 15, "too_close_to_tell": 17}, "mean_difference": -0.0296, "mean_absolute_difference_as_percent_of_the_mean_size": 8.5, "mean_absolute_difference_in_changes_between_members_as_percent_of_their_mean_size": 19.5}}}, {"quantity": "Ehrlich–Schwoebel barrier, by a hop, in eV", "methods_and_checks": ["Plane-wave PAW in the DFT code. Sites and paths were searched on a learned potential that was corrected to each member's first method, and were converged in every semilocal one, while any hybrid's values are single points. The steps lie only four to six rows apart, and wider terraces weren't tried. That, the slab's thinness and its k-mesh can each move a small value by a large part of itself. An Ehrlich–Schwoebel barrier is the descent's saddle less that of the terrace's hop. Against 5 measured barriers along steps, r²SCAN+rVV10's median error is 35% (0.27 eV), and against 10 measured Ehrlich–Schwoebel barriers it is 0.15 eV (120% of their mean size), with 0.68 eV the worst. PBEsol's are 39% and 136%, and RPBE's 30% and 98%. Always guessing the median measured value would err by 18% and 0.05 eV (44%), so both miss our marks. It was noticed afterwards that one measured descent probably counts from a trap at the step's brink. Counted so, r²SCAN+rVV10's median error falls to 0.10 eV (85%), which still misses. Real steps have kinks, at which descent can be easier."], "members": [{"member": "Mg", "r²SCAN+rVV10": 0.427, "PBEsol": 0.413, "RPBE": 0.332}, {"member": "Al", "r²SCAN+rVV10": 0.282, "PBEsol": 0.293, "RPBE": 0.224}, {"member": "Ti", "r²SCAN+rVV10": 0.828, "PBEsol": 0.741, "RPBE": 0.688}, {"member": "Cr", "note": "Its own record lists a doubt.", "r²SCAN+rVV10": 0.445, "PBEsol": 0.462, "RPBE": 0.354}, {"member": "Mn", "note": "Its own record lists a doubt.", "r²SCAN+rVV10": 0.433, "PBEsol": 0.474, "RPBE": 0.36}, {"member": "Co", "note": "Its own record lists a doubt.", "r²SCAN+rVV10": 0.41, "PBEsol": 0.459, "RPBE": 0.333}, {"member": "Ni", "r²SCAN+rVV10": 0.323, "PBEsol": 0.327, "RPBE": 0.196}, {"member": "Cu", "r²SCAN+rVV10": 0.279, "PBEsol": 0.276, "RPBE": 0.152}, {"member": "Zn", "r²SCAN+rVV10": 0.167, "PBEsol": 0.154, "RPBE": 0.048}, {"member": "Zr", "r²SCAN+rVV10": 0.836, "PBEsol": 0.831, "RPBE": 0.758}, {"member": "Nb", "r²SCAN+rVV10": 0.844, "PBEsol": 0.847, "RPBE": 0.76}, {"member": "Mo", "r²SCAN+rVV10": 0.82, "PBEsol": 0.807, "RPBE": 0.714}, {"member": "Ru", "r²SCAN+rVV10": 0.303, "PBEsol": 0.404, "RPBE": 0.255}, {"member": "Rh", "r²SCAN+rVV10": 0.145, "PBEsol": 0.211, "RPBE": 0.076}, {"member": "Pd", "r²SCAN+rVV10": 0.177, "PBEsol": 0.226, "RPBE": 0.09}, {"member": "Ag", "r²SCAN+rVV10": 0.229, "PBEsol": 0.218, "RPBE": 0.11}, {"member": "In", "r²SCAN+rVV10": 0.208, "PBEsol": 0.197, "RPBE": 0.157}, {"member": "Sn", "r²SCAN+rVV10": 0.282, "PBEsol": 0.307, "RPBE": 0.23}, {"member": "Sb", "r²SCAN+rVV10": 0.293, "PBEsol": 0.34, "RPBE": 0.22}, {"member": "Hf", "r²SCAN+rVV10": 0.915, "PBEsol": 0.884, "RPBE": 0.795}, {"member": "Ta", "r²SCAN+rVV10": 1.024, "PBEsol": 1.002, "RPBE": 0.905}, {"member": "W", "r²SCAN+rVV10": 1.074, "PBEsol": 1.052, "RPBE": 0.941}, {"member": "Re", "r²SCAN+rVV10": 0.764, "PBEsol": 0.896, "RPBE": 0.704}, {"member": "Ir", "r²SCAN+rVV10": 0.088, "PBEsol": 0.148, "RPBE": -0.034}, {"member": "Au", "r²SCAN+rVV10": -0.106, "PBEsol": -0.076, "RPBE": -0.195}, {"member": "Bi", "r²SCAN+rVV10": 0.322, "PBEsol": 0.363, "RPBE": 0.241}], "agreement": {"margin": 0.02, "all methods": {"on_each_member's_sign": {"agree": 25, "disagree": 1}, "on_each_pair's_order": {"agree": 283, "disagree": 10, "too_close_to_tell": 32}}, "PBEsol against r²SCAN+rVV10": {"on_each_member's_sign": {"agree": 26, "disagree": 0}, "on_each_pair's_order": {"agree": 288, "disagree": 6, "too_close_to_tell": 31}, "mean_difference": 0.0171, "mean_absolute_difference_as_percent_of_the_mean_size": 7.6, "mean_absolute_difference_in_changes_between_members_as_percent_of_their_mean_size": 13.8}, "RPBE against r²SCAN+rVV10": {"on_each_member's_sign": {"agree": 25, "disagree": 1}, "on_each_pair's_order": {"agree": 293, "disagree": 5, "too_close_to_tell": 27}, "mean_difference": -0.0922, "mean_absolute_difference_as_percent_of_the_mean_size": 19.9, "mean_absolute_difference_in_changes_between_members_as_percent_of_their_mean_size": 9.1}}}, {"quantity": "energy at the step's foot, from the terrace, in eV", "methods_and_checks": ["Plane-wave PAW in the DFT code. Sites and paths were searched on a learned potential that was corrected to each member's first method, and were converged in every semilocal one, while any hybrid's values are single points. The steps lie only four to six rows apart, and wider terraces weren't tried. That, the slab's thinness and its k-mesh can each move a small value by a large part of itself. It is negative where the step's foot binds the adatom more strongly than the terrace does. It wasn't checked against measurements."], "members": [{"member": "Mg", "r²SCAN+rVV10": -0.618, "PBEsol": -0.628, "RPBE": -0.555}, {"member": "Al", "r²SCAN+rVV10": -1.098, "PBEsol": -1.105, "RPBE": -0.987}, {"member": "Ti", "r²SCAN+rVV10": -1.015, "PBEsol": -1.054, "RPBE": -0.934}, {"member": "Cr", "note": "Its own record lists a doubt.", "r²SCAN+rVV10": -0.893, "PBEsol": -1.014, "RPBE": -0.848}, {"member": "Mn", "note": "Its own record lists a doubt.", "r²SCAN+rVV10": -0.858, "PBEsol": -0.96, "RPBE": -0.779}, {"member": "Fe", "r²SCAN+rVV10": -0.832, "PBEsol": -0.949, "RPBE": -0.769}, {"member": "Co", "note": "Its own record lists a doubt.", "r²SCAN+rVV10": -0.901, "PBEsol": -1.005, "RPBE": -0.823}, {"member": "Ni", "r²SCAN+rVV10": -0.984, "PBEsol": -0.976, "RPBE": -0.82}, {"member": "Cu", "r²SCAN+rVV10": -0.779, "PBEsol": -0.778, "RPBE": -0.6}, {"member": "Zn", "r²SCAN+rVV10": -0.742, "PBEsol": -0.739, "RPBE": -0.549}, {"member": "Zr", "r²SCAN+rVV10": -1.156, "PBEsol": -1.151, "RPBE": -1.017}, {"member": "Nb", "r²SCAN+rVV10": -1.128, "PBEsol": -1.168, "RPBE": -0.997}, {"member": "Mo", "r²SCAN+rVV10": -1.041, "PBEsol": -1.091, "RPBE": -0.917}, {"member": "Ru", "r²SCAN+rVV10": -1.202, "PBEsol": -1.205, "RPBE": -1.022}, {"member": "Rh", "r²SCAN+rVV10": -1.24, "PBEsol": -1.225, "RPBE": -1.037}, {"member": "Pd", "r²SCAN+rVV10": -1.013, "PBEsol": -1.019, "RPBE": -0.815}, {"member": "Ag", "r²SCAN+rVV10": -0.558, "PBEsol": -0.593, "RPBE": -0.372}, {"member": "In", "r²SCAN+rVV10": -0.794, "PBEsol": -0.799, "RPBE": -0.57}, {"member": "Sn", "r²SCAN+rVV10": -1.137, "PBEsol": -1.123, "RPBE": -0.931}, {"member": "Sb", "r²SCAN+rVV10": -1.178, "PBEsol": -1.159, "RPBE": -0.993}, {"member": "Hf", "r²SCAN+rVV10": -1.215, "PBEsol": -1.185, "RPBE": -1.051}, {"member": "Ta", "r²SCAN+rVV10": -1.298, "PBEsol": -1.301, "RPBE": -1.128}, {"member": "W", "r²SCAN+rVV10": -1.205, "PBEsol": -1.226, "RPBE": -1.035}, {"member": "Re", "r²SCAN+rVV10": -1.183, "PBEsol": -1.214, "RPBE": -1.008}, {"member": "Ir", "r²SCAN+rVV10": -1.326, "PBEsol": -1.322, "RPBE": -1.095}, {"member": "Au", "r²SCAN+rVV10": -0.715, "PBEsol": -0.755, "RPBE": -0.488}, {"member": "Bi", "r²SCAN+rVV10": -1.102, "PBEsol": -1.078, "RPBE": -0.921}], "agreement": {"margin": 0.02, "all methods": {"on_each_member's_sign": {"agree": 27, "disagree": 0}, "on_each_pair's_order": {"agree": 303, "disagree": 9, "too_close_to_tell": 39}}, "PBEsol against r²SCAN+rVV10": {"on_each_member's_sign": {"agree": 27, "disagree": 0}, "on_each_pair's_order": {"agree": 321, "disagree": 3, "too_close_to_tell": 27}, "mean_difference": -0.0226, "mean_absolute_difference_as_percent_of_the_mean_size": 3.1, "mean_absolute_difference_in_changes_between_members_as_percent_of_their_mean_size": 18.8}, "RPBE against r²SCAN+rVV10": {"on_each_member's_sign": {"agree": 27, "disagree": 0}, "on_each_pair's_order": {"agree": 310, "disagree": 6, "too_close_to_tell": 35}, "mean_difference": 0.154, "mean_absolute_difference_as_percent_of_the_mean_size": 15.3, "mean_absolute_difference_in_changes_between_members_as_percent_of_their_mean_size": 25.4}}}, {"quantity": "adsorption energy at the step's foot, in eV", "methods_and_checks": ["Plane-wave PAW in the DFT code. Sites and paths were searched on a learned potential that was corrected to each member's first method, and were converged in every semilocal one, while any hybrid's values are single points. The steps lie only four to six rows apart, and wider terraces weren't tried. That, the slab's thinness and its k-mesh can each move a small value by a large part of itself. An adsorption energy is from the clean slab and the free atom, and is negative where the atom binds. Against 26 measured adsorption energies of metal atoms, nearly all on metals, r²SCAN+rVV10's median error is 26% (0.53 eV; always guessing the measured median gives 15%), and it binds too strongly in 21. That misses our mark of 10%."], "members": [{"member": "Mg", "r²SCAN+rVV10": -3.012, "PBEsol": -2.898, "RPBE": -2.275}, {"member": "Al", "r²SCAN+rVV10": -5.172, "PBEsol": -5.183, "RPBE": -4.366}, {"member": "Ti", "r²SCAN+rVV10": -6.109, "PBEsol": -7.024, "RPBE": -5.856}, {"member": "Cr", "note": "Its own record lists a doubt.", "r²SCAN+rVV10": -3.881, "PBEsol": -4.626, "RPBE": -3.484}, {"member": "Mn", "note": "Its own record lists a doubt.", "r²SCAN+rVV10": -4.172, "PBEsol": -4.717, "RPBE": -3.625}, {"member": "Fe", "r²SCAN+rVV10": -5.125, "PBEsol": -5.845, "RPBE": -4.542}, {"member": "Co", "note": "Its own record lists a doubt.", "r²SCAN+rVV10": -5.113, "PBEsol": -6.068, "RPBE": -4.642}, {"member": "Ni", "r²SCAN+rVV10": -5.316, "PBEsol": -6.023, "RPBE": -4.752}, {"member": "Cu", "r²SCAN+rVV10": -4.486, "PBEsol": -4.464, "RPBE": -3.478}, {"member": "Zn", "r²SCAN+rVV10": -2.588, "PBEsol": -2.483, "RPBE": -1.598}, {"member": "Zr", "r²SCAN+rVV10": -7.439, "PBEsol": -8.172, "RPBE": -6.883}, {"member": "Nb", "r²SCAN+rVV10": -7.448, "PBEsol": -8.284, "RPBE": -6.938}, {"member": "Mo", "r²SCAN+rVV10": -6.02, "PBEsol": -7.115, "RPBE": -5.701}, {"member": "Ru", "r²SCAN+rVV10": -7.042, "PBEsol": -8.057, "RPBE": -6.434}, {"member": "Rh", "r²SCAN+rVV10": -6.755, "PBEsol": -7.574, "RPBE": -6.043}, {"member": "Pd", "r²SCAN+rVV10": -5.481, "PBEsol": -5.512, "RPBE": -4.26}, {"member": "Ag", "r²SCAN+rVV10": -3.544, "PBEsol": -3.538, "RPBE": -2.526}, {"member": "In", "r²SCAN+rVV10": -4.038, "PBEsol": -4.025, "RPBE": -3.053}, {"member": "Sn", "r²SCAN+rVV10": -5.471, "PBEsol": -5.536, "RPBE": -4.495}, {"member": "Sb", "r²SCAN+rVV10": -5.566, "PBEsol": -5.754, "RPBE": -4.659}, {"member": "Hf", "r²SCAN+rVV10": -7.836, "PBEsol": -8.191, "RPBE": -6.861}, {"member": "Ta", "r²SCAN+rVV10": -8.714, "PBEsol": -9.31, "RPBE": -7.806}, {"member": "W", "r²SCAN+rVV10": -7.885, "PBEsol": -8.72, "RPBE": -7.255}, {"member": "Re", "r²SCAN+rVV10": -7.654, "PBEsol": -8.454, "RPBE": -6.813}, {"member": "Ir", "r²SCAN+rVV10": -8.25, "PBEsol": -8.993, "RPBE": -7.323}, {"member": "Au", "r²SCAN+rVV10": -4.578, "PBEsol": -4.559, "RPBE": -3.366}, {"member": "Bi", "r²SCAN+rVV10": -5.024, "PBEsol": -5.291, "RPBE": -4.217}], "agreement": {"margin": 0.02, "all methods": {"on_each_member's_sign": {"agree": 27, "disagree": 0}, "on_each_pair's_order": {"agree": 322, "disagree": 26, "too_close_to_tell": 3}}, "PBEsol against r²SCAN+rVV10": {"on_each_member's_sign": {"agree": 27, "disagree": 0}, "on_each_pair's_order": {"agree": 326, "disagree": 21, "too_close_to_tell": 4}, "mean_difference": -0.47, "mean_absolute_difference_as_percent_of_the_mean_size": 8.6, "mean_absolute_difference_in_changes_between_members_as_percent_of_their_mean_size": 24.0}, "RPBE against r²SCAN+rVV10": {"on_each_member's_sign": {"agree": 27, "disagree": 0}, "on_each_pair's_order": {"agree": 327, "disagree": 19, "too_close_to_tell": 5}, "mean_difference": 0.758, "mean_absolute_difference_as_percent_of_the_mean_size": 13.3, "mean_absolute_difference_in_changes_between_members_as_percent_of_their_mean_size": 15.5}}}, {"quantity": "Ehrlich–Schwoebel barrier, by exchange, in eV", "methods_and_checks": ["Plane-wave PAW in the DFT code. Sites and paths were searched on a learned potential that was corrected to each member's first method, and were converged in every semilocal one, while any hybrid's values are single points. The steps lie only four to six rows apart, and wider terraces weren't tried. That, the slab's thinness and its k-mesh can each move a small value by a large part of itself. An Ehrlich–Schwoebel barrier is the descent's saddle less that of the terrace's hop. Against 5 measured barriers along steps, r²SCAN+rVV10's median error is 35% (0.27 eV), and against 10 measured Ehrlich–Schwoebel barriers it is 0.15 eV (120% of their mean size), with 0.68 eV the worst. PBEsol's are 39% and 136%, and RPBE's 30% and 98%. Always guessing the median measured value would err by 18% and 0.05 eV (44%), so both miss our marks. It was noticed afterwards that one measured descent probably counts from a trap at the step's brink. Counted so, r²SCAN+rVV10's median error falls to 0.10 eV (85%), which still misses. Real steps have kinks, at which descent can be easier."], "members": [{"member": "Al", "r²SCAN+rVV10": 0.375, "PBEsol": 0.48, "RPBE": 0.373}, {"member": "Ti", "r²SCAN+rVV10": 0.971, "PBEsol": 0.906, "RPBE": 0.866}, {"member": "Mn", "note": "Its own record lists a doubt.", "r²SCAN+rVV10": 0.886, "PBEsol": 0.653, "RPBE": 0.801}, {"member": "Fe", "r²SCAN+rVV10": 0.603, "PBEsol": 0.469, "RPBE": 0.573}, {"member": "Co", "note": "Its own record lists a doubt.", "r²SCAN+rVV10": 0.479, "PBEsol": 0.359, "RPBE": 0.482}, {"member": "Ni", "r²SCAN+rVV10": 0.326, "PBEsol": 0.388, "RPBE": 0.431}, {"member": "Cu", "r²SCAN+rVV10": 0.649, "PBEsol": 0.739, "RPBE": 0.775}, {"member": "Zn", "r²SCAN+rVV10": 0.63, "PBEsol": 0.753, "RPBE": 0.757}, {"member": "Zr", "r²SCAN+rVV10": 0.913, "PBEsol": 0.901, "RPBE": 0.851}, {"member": "Nb", "r²SCAN+rVV10": 0.585, "PBEsol": 0.536, "RPBE": 0.562}, {"member": "Mo", "r²SCAN+rVV10": 0.377, "PBEsol": 0.303, "RPBE": 0.386}, {"member": "Ru", "r²SCAN+rVV10": 0.024, "PBEsol": 0.002, "RPBE": 0.113}, {"member": "Rh", "r²SCAN+rVV10": 0.04, "PBEsol": 0.084, "RPBE": 0.18}, {"member": "Pd", "r²SCAN+rVV10": 0.451, "PBEsol": 0.503, "RPBE": 0.583}, {"member": "In", "r²SCAN+rVV10": 0.715, "PBEsol": 0.815, "RPBE": 0.845}, {"member": "Sn", "r²SCAN+rVV10": 0.607, "PBEsol": 0.692, "RPBE": 0.677}, {"member": "Sb", "r²SCAN+rVV10": 0.616, "PBEsol": 0.694, "RPBE": 0.651}, {"member": "Hf", "r²SCAN+rVV10": 0.81, "PBEsol": 0.834, "RPBE": 0.778}, {"member": "Ta", "r²SCAN+rVV10": 0.502, "PBEsol": 0.491, "RPBE": 0.506}, {"member": "W", "r²SCAN+rVV10": 0.316, "PBEsol": 0.27, "RPBE": 0.347}, {"member": "Re", "r²SCAN+rVV10": 0.099, "PBEsol": 0.079, "RPBE": 0.191}, {"member": "Ir", "r²SCAN+rVV10": -0.236, "PBEsol": -0.208, "RPBE": -0.093}], "agreement": {"margin": 0.02, "all methods": {"on_each_member's_sign": {"agree": 21, "disagree": 0, "too_close_to_tell": 1}, "on_each_pair's_order": {"agree": 200, "disagree": 16, "too_close_to_tell": 15}}, "PBEsol against r²SCAN+rVV10": {"on_each_member's_sign": {"agree": 21, "disagree": 0, "too_close_to_tell": 1}, "on_each_pair's_order": {"agree": 204, "disagree": 12, "too_close_to_tell": 15}, "mean_difference": 0.000227, "mean_absolute_difference_as_percent_of_the_mean_size": 14.1, "mean_absolute_difference_in_changes_between_members_as_percent_of_their_mean_size": 29.0}, "RPBE against r²SCAN+rVV10": {"on_each_member's_sign": {"agree": 22, "disagree": 0}, "on_each_pair's_order": {"agree": 210, "disagree": 7, "too_close_to_tell": 14}, "mean_difference": 0.0408, "mean_absolute_difference_as_percent_of_the_mean_size": 14.0, "mean_absolute_difference_in_changes_between_members_as_percent_of_their_mean_size": 26.0}}}]}